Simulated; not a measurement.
{"material": "amorphous SiO₂/largely crystalline HfO₂ with an oxide layer of 50% Ho and 50% Tl", "family": "dipole layers between amorphous silica and largely crystalline hafnia", "design": {"dopant": "Ho", "codopant": "Tl", "share": 50}, "added_cations_1e14_per_cm2": {"Ho": 3.63, "Tl": 3.63}, "method": "Learned potentials made this structure. NEP89 quenched the two films, and PET-MAD relaxed them, and then, with every mass set to 25 u, melted the middle of the stack at 5000 K, held it at 3200 K for 4.5 ps, cooled it to 1400 K in 9 ps and then to 100 K, and relaxed it. r²SCAN in our DFT code at 500 eV (PAW, Γ point, dipole correction) then relaxed it for up to 12 steps, towards 0.12 eV/Å. Atoms tagged 0 stayed where the potentials put them, and those tagged 2 moved as one body. The undoped stacks' and crystalline oxides' values were calculated beforehand in our DFT code, with the same PAW files. A threshold shift is the vacuum step of a blank, which is the same stack with a layer of HfO₂, less this stack's. The learned potential is poor for open 4f shells, so it melted Y in place of Ho, and only the DFT relaxation tells the two apart. There Ho is trivalent, with its 4f electrons held in the core, so their levels are left out of the gap.", "check_against_measurements": "This method missed its check: for six elements, differences between mean shifts were 0.32 V off, where 0.25 was allowed and predicting no change gives 0.44. That supports a large change's direction, and not its size. The other quantities are unchecked. No measured shift was compared for Ho. No measured shift was compared for Tl.", "limits": "There is no silicon channel, gate metal or fixed charge, and the layer was put at the interface by hand. The potentials have no explicit long-range electrostatics. PET-MAD's energies favour large dipoles more than r²SCAN's do, so it probably exaggerates differences between layers. The slab's free faces can set its gap. The melt's height is fixed by an assumed volume for each oxide, which the added thickness mostly repeats.", "note": "This is one small glass. Its step scatters from glass to glass by 0.6 to 1.2 V, depending on the layer, so only the mean of many is a prediction. A state's shares are as our DFT code divides it among the atoms, and another division would give other shares.", "caution": "Some of these results are doubtful; see the notes after them.", "zero_of_the_shifts": "The blank only adds HfO₂ to HfO₂, which should shift nothing, yet its vacuum step lies 0.26 ± 0.05 V from that of the stack with no layer, for an unknown cause. So the zero of these shifts is unsure by about that much, and those from the blank were mostly more negative than the measured ones.", "threshold_shift_of_all_cells_V": {"mean": -0.807, "standard_error": 0.076, "cells": 126, "mean_from_the_stack_with_no_layer": -0.536}, "r2SCAN": {"vacuum_step_hafnia_less_silica_eV": -0.09, "slab_gap_eV": 3.956, "highest_filled_state_shares": {"O": 0.63, "Si": 0.01, "Hf": 0.03, "Tl": 0.32, "Ho": 0.01}, "lowest_empty_state_shares": {"O": 0.43, "Si": 0.03, "Hf": 0.1, "Tl": 0.38, "Ho": 0.06}, "threshold_shift_V": -1.605, "largest_force_left_eV_per_angstrom": 0.061, "dopants": {"Ho": {"effective_coordination_number": 5.37, "oxygen_bond_angstrom": 2.236, "share_of_its_oxygens_on_Si": 0.37, "share_of_its_oxygens_on_Hf": 0.63}, "Tl": {"effective_coordination_number": 3.6, "oxygen_bond_angstrom": 2.647, "share_of_its_oxygens_on_Si": 0.73, "share_of_its_oxygens_on_Hf": 0.27}}, "Si_O_Si_bridges": 44, "oxygens_on_one_Si": 8, "O_O_bonds": 0}, "structure_from_the_learned_potentials": {"cell_angstrom": [10.5, 10.5, 29.0], "elements": "O O O O O Si Si O O O O O O O Si O O Si O O O Si Si Si Si O O Si O O O Si O Si O O O O O O O Si O O O Si O Si O O Si Si O O Si O Si O O Si Si O O O Si O Si O O Si O Si O O O O Hf Hf O Hf Hf O O O O O O O O Hf O O Hf Hf O Hf O Hf Hf O O O Hf O Hf Hf O Hf O Hf O O O O Hf O Hf Hf O Hf O Hf O Hf O O O O O O O O O O O O O O O Hf Hf Hf O O O O Tl Ho Ho Ho O O O O Tl Tl Ho O Tl O", "tags": "0001000011000001111000010111010011111001001001101011111011010011100111102112122122111112222121222111112112221121221212221112111222121122212121121111111111111111", "positions_angstrom": [[8.595, 2.858, 5.117], [7.49, 2.323, 7.427], [4.572, 2.184, 7.712], [1.358, 4.352, 15.049], [8.938, 7.068, 8.369], [7.246, 3.088, 6.018], [4.482, 1.883, 6.122], [7.182, 4.684, 6.301], [7.139, 3.858, 12.037], [5.302, 10.42, 9.018], [0.291, 10.341, 7.782], [3.583, 8.041, 5.665], [9.866, 8.601, 6.076], [5.073, 6.066, 6.229], [10.054, 2.414, 5.719], [0.383, 4.325, 11.171], [2.442, 3.937, 12.638], [4.832, 1.512, 9.156], [4.824, 2.625, 12.618], [5.875, 2.416, 5.438], [7.478, 7.368, 6.267], [3.532, 6.531, 6.269], [8.811, 2.454, 8.349], [0.154, 5.489, 14.969], [6.568, 6.095, 6.804], [9.132, 3.681, 9.305], [3.285, 1.006, 9.592], [4.089, 1.547, 13.568], [2.935, 6.519, 7.79], [2.923, 4.723, 10.091], [10.207, 0.818, 5.381], [3.209, 9.513, 6.253], [2.912, 2.244, 14.473], [1.109, 7.414, 12.63], [0.708, 6.707, 14.013], [3.323, 0.448, 12.575], [8.965, 1.142, 9.263], [2.65, 5.409, 5.456], [6.499, 6.269, 8.425], [5.703, 2.391, 10.171], [4.184, 0.282, 5.877], [2.167, 3.931, 5.997], [0.719, 5.65, 9.077], [8.343, 9.506, 7.894], [10.048, 2.59, 7.329], [7.801, 6.694, 9.438], [5.083, 0.819, 14.583], [9.527, 10.202, 8.791], [8.704, 5.729, 10.388], [0.786, 3.398, 5.293], [1.717, 3.218, 13.936], [3.548, 9.333, 12.263], [9.8, 9.447, 10.176], [3.45, 9.077, 10.604], [1.949, 4.836, 11.426], [2.064, 4.099, 7.631], [3.74, 9.923, 9.258], [4.949, 8.917, 12.904], [1.741, 9.798, 5.657], [10.014, 4.899, 9.898], [8.673, 8.107, 7.1], [3.147, 9.31, 7.855], [2.019, 6.397, 11.756], [10.427, 6.284, 16.38], [8.982, 8.59, 11.328], [3.262, 2.797, 5.592], [2.335, 5.307, 8.702], [7.651, 7.917, 10.511], [7.129, 1.345, 12.28], [6.215, 2.58, 11.753], [8.359, 9.299, 12.584], [0.245, 10.005, 6.192], [3.874, 2.716, 23.816], [7.703, 2.723, 19.937], [7.432, 4.649, 18.122], [1.433, 2.715, 23.877], [8.774, 1.027, 19.753], [2.582, 4.465, 23.451], [9.082, 7.964, 21.862], [0.911, 9.662, 18.44], [10.494, 6.214, 22.352], [9.123, 9.72, 23.812], [4.929, 6.219, 20.255], [2.413, 6.223, 19.906], [10.147, 4.357, 18.298], [4.776, 0.929, 18.074], [2.431, 2.694, 20.013], [9.122, 2.719, 23.815], [6.681, 2.717, 23.87], [2.581, 0.965, 23.45], [6.362, 0.967, 22.051], [7.529, 1.057, 17.904], [7.828, 4.466, 23.444], [3.532, 4.474, 19.727], [1.433, 9.713, 23.875], [10.496, 2.716, 22.346], [9.085, 0.973, 21.859], [0.986, 2.752, 18.634], [3.576, 0.927, 19.708], [7.542, 7.692, 17.973], [2.105, 4.426, 18.167], [2.032, 7.968, 18.115], [2.581, 7.964, 23.452], [10.249, 9.788, 20.121], [0.903, 6.143, 18.454], [5.244, 6.217, 22.342], [6.358, 4.467, 22.053], [7.829, 7.966, 23.444], [10.232, 9.626, 16.466], [8.863, 0.623, 16.44], [3.834, 0.967, 21.865], [10.237, 2.658, 20.242], [6.682, 6.217, 23.868], [3.875, 9.719, 23.822], [8.742, 7.94, 19.818], [3.833, 7.971, 21.865], [3.526, 7.975, 19.695], [7.831, 0.967, 23.442], [1.11, 0.966, 22.061], [10.497, 9.714, 22.346], [10.21, 6.185, 20.17], [8.762, 4.478, 19.73], [4.914, 2.714, 20.179], [5.244, 2.716, 22.343], [7.622, 6.245, 20.098], [7.597, 9.615, 16.034], [10.03, 1.216, 18.102], [1.108, 4.467, 22.065], [1.435, 6.214, 23.883], [3.877, 6.217, 23.819], [2.42, 9.705, 19.888], [6.682, 9.718, 23.87], [10.045, 7.895, 18.312], [4.932, 9.715, 20.17], [9.079, 4.473, 21.86], [3.831, 4.471, 21.862], [9.123, 6.216, 23.824], [2.017, 0.964, 18.136], [1.11, 7.961, 22.063], [8.898, 7.913, 16.436], [5.243, 9.718, 22.347], [6.144, 6.194, 18.644], [9.387, 4.671, 14.376], [6.36, 7.968, 22.053], [2.12, 8.686, 12.823], [4.85, 4.64, 18.202], [1.111, 1.136, 11.2], [6.122, 2.782, 18.37], [8.828, 2.894, 13.194], [6.873, 10.264, 13.802], [7.886, 6.998, 15.091], [10.232, 7.658, 11.817], [8.359, 1.485, 14.773], [0.459, 2.371, 13.422], [6.319, 6.677, 12.762], [7.133, 4.845, 15.434], [6.178, 9.683, 18.244], [4.894, 7.825, 18.184], [3.314, 10.237, 16.083], [7.738, 9.717, 19.794]]}, "structure_after_r2SCAN": {"cell_angstrom": [10.5, 10.5, 29.0], "elements": "O O O O O Si Si O O O O O O O Si O O Si O O O Si Si Si Si O O Si O O O Si O Si O O O O O O O Si O O O Si O Si O O Si Si O O Si O Si O O Si Si O O O Si O Si O O Si O Si O O O O Hf Hf O Hf Hf O O O O O O O O Hf O O Hf Hf O Hf O Hf Hf O O O Hf O Hf Hf O Hf O Hf O O O O Hf O Hf Hf O Hf O Hf O Hf O O O O O O O O O O O O O O O Hf Hf Hf O O O O Tl Ho Ho Ho O O O O Tl Tl Ho O Tl O", "tags": "0001000011000001111000010111010011111001001001101011111011010011100111102112122122111112222121222111112112221121221212221112111222121122212121121111111111111111", "positions_angstrom": [[8.595, 2.858, 5.117], [7.49, 2.323, 7.427], [4.572, 2.184, 7.712], [1.08, 4.28, 14.955], [8.938, 7.068, 8.369], [7.246, 3.088, 6.018], [4.482, 1.883, 6.122], [7.182, 4.684, 6.301], [7.003, 3.694, 12.101], [5.188, 10.427, 9.14], [0.291, 10.341, 7.782], [3.583, 8.041, 5.665], [9.866, 8.601, 6.076], [5.073, 6.066, 6.229], [10.054, 2.414, 5.719], [0.337, 4.286, 11.102], [2.3, 3.81, 12.61], [4.705, 1.518, 9.171], [4.636, 2.543, 12.67], [5.875, 2.416, 5.438], [7.478, 7.368, 6.267], [3.532, 6.531, 6.269], [8.811, 2.454, 8.349], [-0.201, 5.33, 14.839], [6.568, 6.095, 6.804], [9.075, 3.724, 9.251], [3.138, 1.032, 9.51], [3.889, 1.45, 13.608], [2.935, 6.519, 7.79], [2.891, 4.75, 10.114], [10.207, 0.818, 5.381], [3.209, 9.513, 6.253], [2.711, 2.182, 14.5], [0.919, 7.332, 12.671], [0.401, 6.639, 14.027], [3.094, 0.403, 12.569], [8.965, 1.147, 9.26], [2.65, 5.409, 5.456], [6.499, 6.269, 8.425], [5.498, 2.438, 10.201], [4.184, 0.282, 5.877], [2.167, 3.931, 5.997], [0.7, 5.654, 9.046], [8.343, 9.506, 7.894], [10.048, 2.59, 7.329], [7.784, 6.712, 9.435], [4.87, 0.658, 14.565], [9.527, 10.202, 8.791], [8.66, 5.728, 10.382], [0.786, 3.398, 5.293], [1.516, 3.13, 13.899], [3.29, 9.287, 12.237], [9.776, 9.453, 10.18], [3.166, 9.097, 10.576], [1.876, 4.788, 11.431], [2.064, 4.099, 7.631], [3.609, 9.94, 9.282], [4.71, 8.826, 12.766], [1.741, 9.798, 5.657], [9.979, 4.916, 9.867], [8.673, 8.107, 7.1], [3.147, 9.31, 7.855], [1.899, 6.32, 11.866], [9.82, 5.962, 16.263], [8.912, 8.6, 11.316], [3.262, 2.797, 5.592], [2.335, 5.307, 8.702], [7.612, 7.956, 10.457], [6.861, 1.175, 12.207], [6.008, 2.476, 11.784], [8.307, 9.31, 12.576], [0.245, 10.005, 6.192], [2.836, 2.272, 23.72], [6.69, 2.27, 19.786], [6.454, 4.214, 18.0], [0.395, 2.271, 23.78], [7.756, 0.572, 19.667], [1.544, 4.021, 23.355], [8.044, 7.52, 21.766], [-0.053, 9.216, 18.393], [9.456, 5.77, 22.256], [8.085, 9.276, 23.716], [3.934, 5.771, 20.14], [1.428, 5.775, 19.818], [9.154, 3.933, 18.168], [3.801, 0.494, 17.987], [1.421, 2.253, 19.95], [8.084, 2.275, 23.719], [5.643, 2.273, 23.773], [1.543, 0.52, 23.354], [5.324, 0.523, 21.955], [6.562, 0.537, 17.753], [6.79, 4.022, 23.347], [2.557, 4.026, 19.626], [0.394, 9.269, 23.779], [9.457, 2.272, 22.25], [8.047, 0.529, 21.762], [-0.007, 2.316, 18.578], [2.577, 0.5, 19.622], [6.57, 7.337, 17.834], [1.131, 3.967, 18.088], [1.079, 7.547, 18.066], [1.543, 7.519, 23.356], [9.221, 9.318, 20.031], [-0.046, 5.706, 18.374], [4.205, 5.773, 22.246], [5.32, 4.023, 21.956], [6.791, 7.522, 23.348], [9.431, 9.207, 16.479], [8.036, 0.179, 16.376], [2.796, 0.523, 21.768], [9.204, 2.255, 20.148], [5.644, 5.773, 23.772], [2.837, 9.275, 23.726], [7.742, 7.504, 19.721], [2.795, 7.527, 21.769], [2.536, 7.539, 19.609], [6.793, 0.523, 23.346], [0.072, 0.522, 21.964], [9.459, 9.27, 22.249], [9.195, 5.732, 20.075], [7.774, 4.042, 19.625], [3.914, 2.268, 20.059], [4.206, 2.272, 22.247], [6.609, 5.817, 19.964], [6.964, 9.138, 15.638], [9.072, 0.771, 18.078], [0.07, 4.023, 21.969], [0.396, 5.77, 23.787], [2.839, 5.773, 23.723], [1.429, 9.285, 19.842], [5.644, 9.273, 23.774], [9.073, 7.418, 18.228], [3.932, 9.281, 20.068], [8.041, 4.028, 21.764], [2.792, 4.027, 21.766], [8.085, 5.772, 23.727], [1.055, 0.531, 18.039], [0.072, 7.517, 21.967], [8.039, 7.492, 16.362], [4.205, 9.273, 22.25], [5.149, 5.77, 18.52], [9.138, 4.496, 14.098], [5.321, 7.524, 21.957], [1.901, 8.628, 12.854], [3.889, 4.184, 18.104], [0.988, 1.216, 11.131], [5.14, 2.318, 18.261], [8.623, 2.584, 13.223], [6.459, 9.956, 13.549], [7.161, 6.32, 15.129], [10.109, 7.586, 11.765], [8.047, 1.227, 14.768], [0.29, 2.236, 13.374], [6.458, 6.151, 12.762], [6.794, 4.057, 15.533], [5.171, 9.246, 18.226], [3.918, 7.401, 18.105], [2.418, 10.17, 15.933], [6.713, 9.277, 19.741]]}, "notes_on_the_results": {"known_limit": "Where our DFT code holds a lanthanide's 4f shell in the core, it uses pslibrary's PAW files with an added f projector. That projector was set by agreement with VASP, so a repeat in VASP isn't wholly independent. "}, "run_times": ["melt and quench of 2 cells with the learned potential PET-MAD, 64 runs (160 atoms): 2,707 to 10,926 s each on 4 vCPUs (AMD EPYC, Intel Xeon).", "r²SCAN relaxation in our DFT code, 126 runs (160 atoms): 123 to 1,698 s each on 16 vCPUs (AMD EPYC, Intel Xeon).", "HSE06 single point in our DFT code, 4 runs (160 atoms): 469 to 783 s each on 16 vCPUs (AMD EPYC, Intel Xeon)."]}